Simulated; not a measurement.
{"formula": "TiPtZn", "space_group": "Cmcm", "property": "orbital make-up of the electronic states", "method": {"name": "r²SCAN, with Löwdin's projections of the states", "program": "our DFT code", "known_error": "In our tests on 61 crystals, our DFT code and VASP agreed within 0.05 eV on a centre and 1 point on a share nine times in ten, but another choice of orbitals often changes a share by 10 to 60% of itself, and typically moves a centre by 0.1 eV, or by 0.3 for an early metal's d and 0.7 for a metal's p."}, "notes": ["Our DFT code projects the states on free atoms' orbitals, made orthogonal by Löwdin's method, and our own script averages over energy, so counts and shares are approximate.", "A shell's centre is the mean energy of the middle 80% of its filled states, over all its element's atoms, and its marks are the means around their 10% and 90% points. Its count includes its share of the bonds, so a formally empty shell has one too.", "In our tests against measurement (in arXiv:1505.05245 and arXiv:2007.11150), r²SCAN put the d states of Zn and Cd 1.6 to 3.2 eV too high.", "Energies are from the Fermi level, and states are counted down to −12 eV, or −17 for Ti 3d and Zn 3d. A shell may have gaps between its marks, so its centre is a mean and needn't be a level. Weight in a distant band can pull a mark far out, and the centre too.", "Densities of states are of both spins, and are converged to about 5%, except beside narrow peaks and in dips. Those at the Fermi level are averaged over about 0.1 eV, so beside a steep edge they take in its tail.", "The rest of the states lies in shells that aren't named, such as most elements' outer s, or in no orbital, as between the atoms. Most metals' empty p shells aren't projected on, so their neighbours' counts and shares take in part of that weight.", "These states are calculated without spin–orbit coupling, which would split Pt 5d."], "caution": "The crystal's structure or ground state is in some doubt; see the notes after the results.", "values": {"filled_shells": {"Ti 3d": {"electrons_per_atom": 3.0, "centre_eV": -2.32, "lower_mark_eV": -5.5, "upper_mark_eV": -0.3}, "Pt 5d": {"electrons_per_atom": 9.0, "centre_eV": -4.2, "lower_mark_eV": -5.8, "upper_mark_eV": -2.8}, "Zn 3d": {"electrons_per_atom": 10.0, "centre_eV": -7.59, "lower_mark_eV": -8.0, "upper_mark_eV": -6.8}}, "states_at_the_fermi_level_per_eV_per_atom": 0.44, "mean_states_per_eV_per_atom_in_ranges_from_the_fermi_level": {"−1.5 to 0 eV": 0.51, "−0.3 to 0 eV": 0.51, "0 to 0.3 eV": 0.37, "0 to 1.5 eV": 0.92}, "shares_at_the_fermi_level_percent": {"Ti 3d": 67, "Pt 5d": 10, "Zn 3d": 1, "the rest": 23}, "states_at_the_fermi_level_per_eV_per_atom_of_its_element": {"Ti 3d": 0.89, "Pt 5d": 0.13, "Zn 3d": 0.009}}, "structure": {"cell": {"a": 4.282, "b": 8.357, "c": 5.146}, "sites": [["Ti", "4c", 0, 0.298, 0.25], ["Pt", "4c", 0, 0.6169, 0.25], ["Zn", "4a", 0, 0, 0]], "relaxed_in": "r²SCAN", "starting_structure": "a guess, made by putting other elements into another crystal's structure, and relaxing or resizing it with learned potentials"}, "ground_state": {"method": "r²SCAN", "program": "our DFT code", "energy_above_hull_meV_per_atom": 0, "magnetic_order": "none"}, "notes_on_the_results": {"notes": ["Within 1.5 eV of the Fermi level the density of states, per eV and atom and averaged over about 0.1 eV, is highest (1.80) at +1.25 eV. Within 1.5 eV of the Fermi level it is lowest (0.35) at −1.25 eV.", "The remaining notes are on the crystal's structure and ground state.", "Learned potentials relaxed some other structures of this formula and put them higher, and DFT didn't calculate them, so one may still be lower."]}, "run_times": {"this_property": ["Our DFT code, r²SCAN single point with density of states (6 atoms, 567 k-points, 3,757-point k-mesh for the density of states): 17 s on 16 vCPUs (AMD EPYC)."]}}